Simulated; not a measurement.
{"formula": "Ba6AsSe2Cl3", "space_group": "C2/m", "property": "Bader charges", "method": {"name": "r²SCAN+rVV10, with Bader's analysis of the density", "program": "our DFT code", "known_error": "In our tests on over 100 crystals, our DFT code's and VASP's mean charges of an element differed by 0.01 e in the median, and by about 0.3 e at most, in perchlorates, where our DFT code's match a calculation with all the electrons."}, "notes": ["A Bader charge is not an oxidation state: in a salt it's usually smaller, and in an alloy it also counts how the atoms share the space.", "Our own script averages the atoms' charges, and gives any maximum of the density on a bond between two like atoms of a non-metal or metalloid to those atoms.", "Electrons between the atoms, as in an electride, count as an atom's unless the density has a maximum there."], "values": {"mean_charges_e": {"Ba": 1.3, "As": -1.94, "Se": -1.52, "Cl": -0.94}, "mean_basin_volumes_Å3": {"Ba": 29.9, "As": 44.9, "Se": 41.6, "Cl": 33.9}}, "structure": {"cell": {"a": 8.022, "b": 13.917, "c": 7.797, "beta": 110.03}, "sites": [["Ba", "4i", 0.2484, 0, 0.7574], ["Ba", "8j", 0.2452, 0.1646, 0.2421], ["As", "2a", 0, 0, 0], ["Se", "4g", 0, 0.3335, 0], ["Cl", "2d", 0, 0.5, 0.5], ["Cl", "4h", 0, 0.1669, 0.5]], "relaxed_in": "r²SCAN+rVV10", "starting_structure": "a calculated one from the Alexandria database"}, "ground_state": {"method": "r²SCAN+rVV10", "program": "our DFT code", "energy_above_hull_meV_per_atom": 4, "magnetic_order": "none"}, "run_times": {"this_property": ["Our DFT code, r²SCAN+rVV10 single point with Bader charges (12 atoms, 252 k-points): 21 s on 16 vCPUs (Intel Xeon)."]}}